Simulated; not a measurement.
{"material": "amorphous Ge₃₇S₃₈Te₂₅", "family": "selector and phase-change alloys", "design": {"base": "Te", "second": "S", "second_percent": 38, "third": "Ge", "third_percent": 37, "fourth": null, "fourth_percent": 0}, "nominal_atomic_percent": {"Ge": 37.0, "S": 38.0, "Te": 25.0}, "method": "One cell of this glass, which learned potentials quenched from the melt and DFT then relaxed. One cell's values scatter about the glass's. The melts were cooled under a load, which was chosen to bring six trial glasses near their measured densities. So fast a quench leaves more disorder than a real glass has, and the composition may really crystallise or unmix. VASP then calculated the cells in r²SCAN+rVV10 at one k-point, without spin. A cell counts as relaxed if no force is over 0.15 eV/Å. A learned potential proposes how the ions follow a strain or a field, and directions in which it slides are pinned. That can leave one cell's modulus a fifth too high. The moduli are Voigt's averages, an upper bound. Neighbours are counted within 0.4 Å of the sum of their covalent radii but not across four-membered rings, and their means are over the atoms. The mean bond length averages each kind of bond's median. The formation energy is from the elements' crystals and molecules, whose runs had their own cutoff and k-meshes, with no correction. The electrons' responses are plain r²SCAN's. The spectrum is of independent electrons on a finer mesh, with the empty bands raised by HSE06's shift. Tauc's line is fitted where α is 100,000 to 400,000 per cm. The index is at 1550 nm, from that spectrum alone. The index leaves out the defects' absorption, below the Tauc gap or under 0.25 eV in r²SCAN. A nearly gapless cell's index can be a fifth from the others'.", "check_against_measurements": {"summary": "Against measurements on chalcogenide films and glasses, this method's mean error, and its root-mean-square error in a change, were: density 3% low and 4% (32 cases, and 1 with no value); Young's modulus 14% low and 20% (32 cases); index 7% high and 11% (18 cases); dielectric constant κ 4% high and 24% (8 cases, and 2 with no value); Tauc gap 22% low and 29% (27 cases). Over amorphous materials of all sorts, they were 1% high and 2% for 50 bond lengths, and 1% high and 13% for 53 coordination numbers. Between like materials the Tauc gap did no better than predicting no change. There were too few cases to judge dielectric constant κ. No formation energy or thermal conductivity was compared.", "properties": {"density": {"bar": "met", "least_change_taken_as_resolved": "10%"}, "Young's modulus": {"bar": "missed, with an error in a change of 20%, against a bar of 13% and 44% for predicting no change", "least_change_taken_as_resolved": "22%"}, "refractive index": {"bar": "missed, with an error in a change of 11%, against a bar of 3.5% and 22% for predicting no change", "least_change_taken_as_resolved": "13%"}, "mean bond length": {"bar": "missed, with an error in a change of 2.7% among films, against a bar of 2% and 22% for predicting no change", "least_change_taken_as_resolved": "4%"}, "mean coordination number": {"bar": "missed, with an error in a change of 13% (15% among films), against a bar of 10% and 69% for predicting no change", "least_change_taken_as_resolved": "17%"}}, "failed": {"Tauc gap, between like materials": "an error in a change of 29%, against a bar of 9% and 24% for predicting no change"}}, "atoms_in_the_cell": {"Ge": 37, "S": 38, "Te": 25}, "density_g_per_cm3": 4.099, "youngs_modulus_gpa": 25.068, "mean_coordination": 2.76, "mean_bond_length_angstrom": 2.408, "formation_energy_ev_per_atom": -0.14, "static_dielectric_constant": 12.335, "refractive_index": 3.058, "tauc_gap_ev": 0.805, "bulk_modulus_gpa": 15.782, "shear_modulus_gpa": 10.147, "electronic_dielectric_constant": 8.386, "hse06_gap_between_levels_at_gamma_ev": 0.93, "failures": [], "structure_from_the_learned_potential": {"cubic_cell_side_angstrom": 14.154, "positions_angstrom": {"Ge": [[7.474, 9.088, 6.194], [13.514, 3.331, 8.776], [1.762, 9.253, 3.242], [1.119, 0.702, 4.692], [9.821, 6.993, 11.389], [1.602, 1.123, 1.456], [2.067, 8.795, 12.267], [10.473, 5.803, 0.512], [13.319, 6.701, 12.414], [5.403, 13.055, 0.341], [11.186, 4.037, 13.069], [6.515, 2.129, 4.345], [13.963, 0.459, 9.744], [12.603, 2.962, 2.015], [6.048, 5.607, 12.571], [9.608, 10.006, 5.238], [4.326, 2.662, 5.35], [10.784, 13.23, 9.148], [2.113, 13.79, 10.281], [8.35, 11.097, 13.085], [3.002, 5.093, 6.73], [7.893, 0.866, 9.721], [8.462, 6.925, 1.606], [7.937, 12.102, 8.061], [6.542, 5.277, 1.683], [9.929, 10.288, 2.749], [6.777, 2.427, 11.943], [5.086, 1.336, 0.676], [1.687, 10.412, 9.449], [4.545, 7.54, 4.555], [12.574, 9.057, 4.15], [2.534, 12.915, 12.649], [9.631, 12.236, 6.239], [7.757, 5.604, 5.043], [2.645, 3.116, 11.184], [0.581, 11.208, 5.701], [2.676, 11.144, 0.365]], "S": [[13.711, 1.403, 7.693], [1.604, 0.674, 13.431], [6.622, 10.32, 7.886], [0.625, 3.122, 1.507], [6.497, 13.708, 8.608], [9.891, 1.107, 8.765], [11.237, 8.605, 5.893], [4.084, 12.052, 1.838], [9.211, 11.858, 9.929], [9.107, 6.854, 3.78], [4.729, 2.379, 12.86], [0.808, 13.665, 2.697], [13.368, 4.569, 12.93], [6.797, 2.808, 9.759], [4.856, 5.811, 0.34], [2.551, 10.675, 4.741], [11.588, 12.482, 7.239], [7.69, 4.118, 13.104], [0.257, 7.825, 4.132], [8.03, 0.584, 11.965], [13.533, 2.38, 10.831], [4.801, 12.859, 12.383], [3.755, 9.42, 13.578], [2.896, 12.218, 8.896], [5.682, 5.546, 3.921], [3.58, 1.971, 2.162], [0.613, 13.286, 6.332], [1.035, 7.214, 13.495], [3.328, 1.417, 9.724], [3.373, 7.8, 2.677], [12.432, 13.191, 10.602], [11.492, 8.745, 2.234], [11.207, 7.494, 13.271], [13.059, 11.215, 4.214], [3.49, 7.312, 6.509], [0.901, 10.258, 1.435], [4.836, 3.883, 7.177], [5.96, 9.23, 4.518]], "Te": [[4.501, 5.18, 10.575], [7.885, 12.867, 0.95], [10.91, 8.768, 9.885], [11.069, 12.437, 1.695], [1.454, 4.953, 8.922], [8.61, 3.176, 5.46], [9.409, 13.952, 4.392], [11.002, 11.325, 13.332], [7.836, 9.642, 1.293], [12.215, 5.518, 2.336], [14.107, 9.685, 7.676], [7.525, 6.764, 7.313], [2.311, 4.072, 4.47], [12.434, 1.926, 4.454], [13.147, 4.353, 5.533], [3.739, 0.2, 5.793], [0.334, 10.654, 11.703], [11.174, 1.757, 0.178], [7.174, 2.565, 1.811], [11.464, 4.582, 7.755], [3.183, 8.33, 9.977], [7.407, 7.777, 11.952], [13.253, 7.263, 9.895], [10.153, 4.494, 10.68], [6.369, 13.724, 4.626]]}}, "structure_relaxed_by_dft": {"cubic_cell_side_angstrom": 14.218, "positions_angstrom": {"Ge": [[7.472, 9.123, 6.229], [13.527, 3.343, 8.808], [1.766, 9.24, 3.307], [1.204, 0.671, 4.736], [9.985, 7.003, 11.341], [1.678, 1.212, 1.474], [2.078, 8.908, 12.498], [10.427, 5.759, 0.574], [13.387, 6.762, 12.633], [5.402, 13.093, 0.314], [11.27, 4.047, 13.224], [6.634, 2.073, 4.243], [14.016, 0.49, 9.814], [12.685, 2.951, 2.097], [6.08, 6.037, 12.206], [9.59, 10.013, 5.232], [4.415, 2.577, 5.299], [10.84, 13.277, 9.225], [2.086, 13.907, 10.398], [8.281, 10.957, 13.159], [3.119, 5.024, 6.727], [7.97, 0.944, 9.877], [8.218, 6.568, 1.583], [7.999, 12.2, 8.075], [6.102, 5.051, 1.048], [9.844, 10.143, 2.696], [6.791, 2.638, 12.048], [5.27, 1.316, 0.691], [1.702, 10.483, 9.585], [4.591, 7.465, 4.626], [12.598, 9.103, 4.195], [2.389, 13.028, 12.799], [9.71, 12.27, 6.238], [7.649, 5.639, 5.029], [2.609, 3.261, 11.086], [0.59, 11.235, 5.763], [2.577, 11.349, 0.518]], "S": [[13.706, 1.384, 7.751], [1.586, 0.82, 13.506], [6.646, 10.433, 7.896], [0.659, 3.196, 1.641], [6.6, 13.831, 8.73], [9.988, 1.122, 8.916], [11.226, 8.596, 5.897], [4.047, 12.263, 1.919], [9.25, 11.909, 9.974], [8.995, 6.829, 3.711], [4.792, 2.516, 13.02], [0.837, 13.798, 2.681], [13.457, 4.619, 13.123], [6.839, 2.891, 9.834], [5.02, 6.767, 13.953], [2.554, 10.662, 4.815], [11.646, 12.51, 7.314], [7.579, 4.504, 13.152], [0.217, 7.853, 4.206], [8.095, 0.818, 12.156], [13.645, 2.432, 10.889], [4.654, 12.917, 12.445], [3.716, 9.668, 13.791], [2.875, 12.302, 9.02], [5.622, 5.557, 3.979], [3.699, 2.028, 2.123], [0.635, 13.316, 6.379], [1.05, 7.299, 13.708], [3.318, 1.445, 9.775], [3.359, 7.764, 2.768], [12.522, 13.233, 10.66], [11.558, 8.727, 2.273], [11.191, 7.467, 13.36], [13.088, 11.267, 4.318], [3.515, 7.255, 6.586], [0.85, 10.334, 1.569], [4.918, 3.777, 7.163], [5.918, 9.243, 4.588]], "Te": [[4.654, 5.158, 10.289], [7.876, 12.735, 0.927], [11.2, 8.79, 9.932], [10.965, 12.301, 1.659], [1.495, 4.895, 8.879], [8.589, 3.255, 5.495], [9.531, 13.916, 4.309], [10.971, 11.17, 13.357], [7.832, 9.24, 1.187], [12.138, 5.471, 2.473], [0.005, 9.691, 7.767], [7.608, 6.803, 7.349], [2.329, 4.005, 4.498], [12.468, 1.96, 4.534], [13.434, 4.336, 5.609], [3.8, 0.116, 5.793], [0.327, 10.73, 11.823], [11.367, 1.722, 0.171], [7.516, 2.257, 1.802], [11.595, 4.725, 7.712], [3.174, 8.394, 10.194], [7.583, 7.949, 11.245], [13.443, 7.217, 10.07], [10.274, 4.459, 10.812], [6.488, 13.735, 4.738]]}}, "run_times": ["melt and quench on a learned NEP in LAMMPS, and an anneal on PET-MAD-S 1.6, 6 runs (100 atoms): 903 to 1,289 s each on 4 vCPUs (AMD EPYC).", "r²SCAN+rVV10 relaxation in VASP, 6 runs (100 atoms): 418 to 1,267 s each on 16 vCPUs (AMD EPYC, Intel Xeon).", "r²SCAN response to a field in VASP, 4 runs (100 atoms): 1,614 to 3,331 s each on 16 vCPUs (AMD EPYC, Intel Xeon).", "r²SCAN+rVV10 force constants in VASP, 4 runs (100 atoms): 470 to 855 s each on 16 vCPUs (AMD EPYC, Intel Xeon).", "r²SCAN+rVV10 elastic constants in VASP, 6 runs (100 atoms): 928 to 1,138 s each on 16 vCPUs (AMD EPYC, Intel Xeon).", "HSE06 levels in VASP, 4 runs (100 atoms): 163 to 200 s each on 16 vCPUs (AMD EPYC, Intel Xeon).", "r²SCAN optical spectrum in VASP, 4 runs (100 atoms): 415 to 854 s each on 16 vCPUs (AMD EPYC, Intel Xeon)."]}